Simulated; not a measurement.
{"formula": "La4PTe3", "space_group": "I4/mmm", "property": "optical response and colour of a metal", "method": {"name": "r²SCAN+rVV10", "program": "dft", "known_error": "In our tests on 21 metals, its reflectance near 633 nm missed the measured one by 4 percentage points in the median, but by 19 to 28 in copper, TiN and AuAl₂, and in an earlier test by 38 in VN."}, "notes": ["The spectrum is that of independent particles, without local fields or spin–orbit coupling. The free electrons' damping isn't calculated, but taken as 0.1 eV. The transitions between bands are smeared by 0.1 eV, and their lifetimes, which would smooth peaks and dips, are left out.", "A reflectance is a flat surface's at normal incidence, and the colour is that of its mirror reflection in daylight. They and ε are means over polarisations. The film is free-standing and has that mean ε, and the sunlight is AM1.5G. The sphere is far smaller than the wavelength, and a value for a range is a mean over photon energy. The dip is the lowest clear local minimum from 390 to 750 nm, and its place is only rough.", "r²SCAN+rVV10 misplaces the f levels of La, so the transitions from or to them are unreliable.", "The lowest plasmon is taken as the first energy at which ε₁ rises through zero with an ε₂ under 2, or under 5 if that zero is sharp. The strongest peak of energy loss can lie far higher."], "caution": "The crystal's structure or ground state is in some doubt; see the notes after the results.", "structure": {"cell": {"a": 6.365, "c": 12.75}, "sites": [["La", "4c", 0, 0.5, 0], ["La", "4e", 0, 0, 0.2287], ["P", "2a", 0, 0, 0], ["Te", "2b", 0, 0, 0.5], ["Te", "4d", 0, 0.5, 0.25]], "relaxed_in": "r²SCAN+rVV10", "starting_structure": "a calculated one, made by putting other elements into a structure from the Materials Project or the Crystallography Open Database and relaxing it with the learned potential PET-OMat"}, "values": {"unscreened_plasma_energy_of_free_electrons_eV": 4.09, "least_unscreened_plasma_energy_over_polarisations_eV": 2.97, "polarisation_of_plasmon_and_onset": "across c", "lowest_plasmon_eV": 1.59, "interband_onset_eV": null, "width_of_clear_window_above_plasmon_eV": 0.0, "reflectance_percent": {"450 nm": 21, "550 nm": 21, "633 nm": 15, "650 nm": 13}, "permittivity_at_633_nm": {"ε1": 3.7, "ε2": 2.5}, "dip_in_reflectance": {"wavelength_nm": 710, "reflectance_percent": 11}, "interband_ε2": {"0.5 eV": 31, "0.75 eV": 5.9, "1 eV": 2.3, "1.25 eV": 1.4, "1.5 eV": 1.5, "2 eV": 2.5, "3 eV": 3.9, "5 eV": 8.1}, "colour_CIELAB": {"L*": 51, "a*": -4, "b*": -4, "C*": 5}, "sunlight_absorbed_by_an_opaque_piece_percent": 57, "daylight_through_a_10_nm_film_percent": 68, "width_of_hyperbolic_range_eV": 0.0, "absorption_of_a_small_sphere_in_water_um2_per_um3": {"400 to 700 nm": 11, "700 to 1350 nm": 24}, "mean_interband_ε2_from_800_to_2500_nm": 5.2}, "ground_state": {"method": "r²SCAN+rVV10", "program": "dft", "energy_above_hull_meV_per_atom": 50, "magnetic_order": "none"}, "notes_on_the_results": {"notes": ["The free electrons' plasma energy is 4.09 eV (4.6 across c and 3.0 along c). The plasmon is given for light polarised across c, where the crystal conducts best. With the transitions between bands, the lowest plasmon lies at 1.59 eV, where that polarisation's ε₁ rises through zero and ε₂, with the free electrons' part, is 1.9. By axis, the lowest plasmons are: 1.59 eV across c and none under 8 eV (a zero at 1.62 eV is too damped) along c.", "Up to 8 eV, the mean ε₂ of the transitions between bands has a local peak of 9.5 at 4.3 eV. For light polarised across c, the ε₂ of the transitions between bands is already over 1 at 0.3 eV, the lowest energy that is looked at, so no onset is given. It is over 1 at the plasmon, so no clear window, in which it would stay under 1, opens there.", "At 633 nm, depending on the polarisation, it reflects 16% across c and 13% along c, a contrast of 2 points by the unrounded values.", "Between 0.5 and 5 eV, a small sphere of it in water absorbs with its most prominent peak at 1.37 eV, where its cross-section for each volume is 71 μm² per μm³ and ε is −3.4 + 2.0i for the polarisation that absorbs most. The sphere's plasmon needs ε₁ near −3.5 and a small ε₂.", "From 5.53 eV to 6.18 eV, ε₁ is negative for one polarisation and positive for another, and that is the widest of several such stretches. But to count as hyperbolic it has to be larger in size than ε₂ in both, and no such range is 0.05 eV wide. Within that stretch it comes nearest at 5.90 eV, where ε is 1.3 + 8.2i across c and −1.3 + 8.0i along c.", "The remaining notes are on the crystal's structure and ground state.", "Another structure of this formula, one from Alexandria in space group Cmmm, lies 44 meV per atom below the crystal."]}, "run_times": {"this_property": ["r²SCAN+rVV10 single point with independent-particle optics (8 atoms, 245 k-points, 169 bands, k·p interpolation between the k-points): 86 s on 4 vCPUs (AMD EPYC)."]}}